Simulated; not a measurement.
{"formula": "BaGd2Si3O10", "space_group": "P2_1/m", "property": "Mössbauer parameters", "of": {"nucleus": "155Gd"}, "method": {"name": "r²SCAN", "program": "dft", "known_error": "In our tests its isomer shifts missed 17 measured ones by 0.02 mm/s on average, of a range of 0.7."}, "notes": ["The parameters are for atoms at rest. Velocities are for the γ ray of 86.5 keV. The coupling is eQVzz, for the ground level's tabulated quadrupole moment Q of +1270 mb (Stone, IAEA, INDC(NDS)-0833, 2021).", "The isomer shift is against a source in SmPd₃, from the density at the nucleus by a straight line that is fitted to the measured shifts of 17 sites. Thirteen of those sites are in closely related silicides, and none is in an oxide. In our tests on three metals, Vzz was 0.4 to 1.6 times the measured one.", "Spin–orbit coupling is left out, which can move the gradients at and beside Gd. In our tests it moved some heavy elements' by next to nothing, and Bi's in Bi₂Se₃ by over half.", "The gradients are those of the magnetic state, whose order, uneven filling of the orbitals or slight distortion can give a site a gradient or an asymmetry that the structure's symmetry forbids.", "The remaining notes are on the crystal's structure and ground state.", "The gap in r²SCAN is typically 20 to 30% too narrow, by our tests.", "r²SCAN can choose the wrong magnetic order, or give one to a crystal that really has none."], "structure": {"cell": {"a": 5.451, "b": 12.248, "c": 6.94, "beta": 106.4}, "sites": [["Ba", "2e", 0.2361, 0.25, 0.4841], ["Gd", "4f", 0.1612, 0.5976, 0.1872], ["Si", "2e", 0.4148, 0.25, 0.0113], ["Si", "4f", 0.3047, 0.5638, 0.7146], ["O", "2e", 0.1243, 0.25, 0.8662], ["O", "2e", 0.6207, 0.25, 0.8839], ["O", "4f", 0.1027, 0.5538, 0.8492], ["O", "4f", 0.1684, 0.626, 0.5073], ["O", "4f", 0.4253, 0.0531, 0.6878], ["O", "4f", 0.4505, 0.1428, 0.1593]], "relaxed_in": "r²SCAN", "starting_structure": "a measured one from the Crystallography Open Database"}, "values": {"sites": {"Gd": {"isomer_shift_mm_per_s": 0.5, "quadrupole_coupling_mm_per_s": 5.26, "Vzz_1e21_V_per_m2": 11.9, "asymmetry": 0.59, "Vzz_axis": "towards a neighbouring O"}}}, "ground_state": {"method": "r²SCAN", "program": "dft", "energy_above_hull_meV_per_atom": 4, "magnetic_order": "antiferromagnetic"}, "notes_on_the_results": {"notes": ["No hyperfine field is given, since in our tests at Eu and Gd its contact part was 3 to 8 times the whole measured field."]}, "run_times": {"this_property": ["r²SCAN single point with electric field gradients (32 atoms, 80 k-points, spin-polarised): 81 s on 16 vCPUs (AMD EPYC)."]}}